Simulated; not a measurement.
{"formula": "Pb4FeSb6S14", "space_group": "P2_1/c", "property": "Mössbauer parameters", "of": {"nucleus": "121Sb"}, "method": {"name": "r²SCAN", "program": "dft", "known_error": "In our tests its isomer shifts missed 16 measured ones by 0.5 mm/s on average, and its quadrupole couplings missed 83 measured ones of various elements, three of them Sb's, by 10% in the median."}, "notes": ["The parameters are for atoms at rest. Velocities are for the γ ray of 37.13 keV. The coupling is eQVzz, for the ground level's tabulated quadrupole moment Q of −543 mb (Stone, IAEA, INDC(NDS)-0833, 2021). A site's number counts its element's sites in the structure's order.", "The hyperfine field rests on the calculated magnetic order, leaves out its orbital and dipolar parts, and isn't given as a value. At Sb in Pd₂MnSb it was 15% too large (Phys. Rev. C 13, OSTI 7362589).", "The isomer shift is against InSb, from the density at the nucleus by a straight line that is fitted to the measured shifts of 16 sites. In our tests that line put InSb itself at +0.47 mm/s, and not at zero. How well it ranks similar crystals hasn't been tested.", "Spin–orbit coupling is left out, which can move the gradients at and beside Pb and Sb. In our tests it moved some heavy elements' by next to nothing, and Bi's in Bi₂Se₃ by over half.", "The gradients are those of the magnetic state, whose order, uneven filling of the orbitals or slight distortion can give a site a gradient or an asymmetry that the structure's symmetry forbids.", "The remaining notes are on the crystal's structure and ground state.", "r²SCAN's large moments can open a gap in a chalcogenide or pnictide of Fe, Co or Ni that is really a metal, as FeSe is, though a real gap may also be over twice as wide.", "r²SCAN can choose the wrong magnetic order, or give one to a crystal that really has none."], "caution": "The crystal's structure or ground state is in some doubt; see the notes after the results.", "structure": {"cell": {"a": 4.095, "b": 19.409, "c": 15.75, "beta": 92.14}, "sites": [["Pb", "4e", 0.0403, 0.1387, 0.1792], ["Pb", "4e", 0.0717, 0.2438, 0.4207], ["Fe", "2a", 0, 0, 0], ["Sb", "4e", 0.3544, 0.6611, 0.8751], ["Sb", "4e", 0.3591, 0.5548, 0.1052], ["Sb", "4e", 0.3918, 0.0579, 0.8172], ["S", "4e", 0.0133, 0.6017, 0.5831], ["S", "4e", 0.0303, 0.0083, 0.2844], ["S", "4e", 0.0572, 0.1062, 0.4985], ["S", "4e", 0.1039, 0.2027, 0.7172], ["S", "4e", 0.4107, 0.7304, 0.4538], ["S", "4e", 0.4382, 0.6617, 0.1869], ["S", "4e", 0.4726, 0.5449, 0.4064]], "relaxed_in": "r²SCAN", "starting_structure": "a measured one from the Crystallography Open Database"}, "values": {"sites": {"Sb1": {"isomer_shift_mm_per_s": -5.34, "quadrupole_coupling_mm_per_s": 10.74, "Vzz_1e21_V_per_m2": -24.5, "asymmetry": 0.77, "Vzz_axis": "at 39° to its shortest bond (to S)", "contact_hyperfine_field_T": null}, "Sb2": {"isomer_shift_mm_per_s": -5.19, "quadrupole_coupling_mm_per_s": 9.5, "Vzz_1e21_V_per_m2": -21.7, "asymmetry": 0.18, "Vzz_axis": "at 37° to its shortest bond (to S)", "contact_hyperfine_field_T": null}, "Sb3": {"isomer_shift_mm_per_s": -5.34, "quadrupole_coupling_mm_per_s": 10.5, "Vzz_1e21_V_per_m2": -23.9, "asymmetry": 0.53, "Vzz_axis": "at 37° to its shortest bond (to S)", "contact_hyperfine_field_T": null}}, "mean_isomer_shift_mm_per_s": -5.29}, "ground_state": {"method": "r²SCAN", "program": "dft", "energy_above_hull_meV_per_atom": 14, "magnetic_order": "antiferromagnetic", "kind_of_order_is_decided_in_this_method": false}, "notes_on_the_results": {"notes": ["At Sb1 the calculation gives a contact hyperfine field of size 1.4 T.", "At Sb2 the calculation gives a contact hyperfine field of size 0.7 T.", "At Sb3 the calculation gives a contact hyperfine field of size 0.9 T.", "By Löwdin's projections, Sb1's valence shell holds 1.84 s and 2.41 p electrons, of which the p orbital along the axis of Vzz holds 0.93 electrons, and the two across it 0.74 each on average; Sb2's valence shell holds 1.83 s and 2.42 p electrons, of which the p orbital along the axis of Vzz holds 0.94 electrons, and the two across it 0.74 each on average; Sb3's valence shell holds 1.83 s and 2.42 p electrons, of which the p orbital along the axis of Vzz holds 0.94 electrons, and the two across it 0.74 each on average. These counts move charge from anions to cations, so they compare only between sites with like neighbours, and to about 0.03 electron. In our tests such counts followed large changes of a gradient, but not always those of about 10%. In a few test crystals an s electron was worth about −19 mm/s of shift, and a p electron +1.", "The remaining notes are on the crystal's structure and ground state.", "The magnetic order is undecided, since the lowest states are too close to rank with confidence."]}, "run_times": {"this_property": ["r²SCAN single point with electric field gradients (50 atoms, 40 k-points, spin-polarised): 47 min on 32 vCPUs (Intel Xeon).", "r²SCAN single point (50 atoms, 40 k-points, spin-polarised): 13 min on 16 vCPUs (AMD EPYC).", "Together these used 29 vCPU-hours."]}}